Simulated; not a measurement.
{"formula": "BiFe2InO6", "space_group": "R3", "property": "band gap and magnetic moments under pressure", "method": {"name": "r²SCAN+U (U = 2.5 eV on Fe), from cells of slightly less and more volume with the shape and atoms relaxed, at 0 K", "program": "dft", "known_error": "In our tests of r²SCAN on nine mostly stiff crystals without moments, the gap's dE/d ln V was on average 1.0 eV from the measured one and its dE/dP 7 meV per GPa, though a soft crystal's error per GPa can be many times that, and those tests say nothing of a magnet's slopes."}, "notes": ["The slopes leave out spin–orbit coupling, which can change them.", "The remaining notes are on the crystal's structure and ground state.", "In our tests on oxides, the gap in r²SCAN with a U missed measured ones by 0.5 eV on average, and was about as often too wide as too narrow.", "r²SCAN+U can choose the wrong magnetic order, or give one to a crystal that really has none."], "structure": {"cell": {"a": 5.43, "c": 13.953}, "sites": [["Bi", "3a", 0, 0, 0], ["Fe", "3a", 0, 0, 0.2253], ["Fe", "3a", 0, 0, 0.7244], ["In", "3a", 0, 0, 0.5081], ["O", "9b", 0.0527, 0.7023, 0.7912], ["O", "9b", 0.0933, 0.3506, 0.2917]], "relaxed_in": "r²SCAN+U (U = 2.5 eV on Fe)", "starting_structure": "a calculated one from the Alexandria database"}, "values": {"gap_slope_with_pressure_meV_per_GPa": 8.6, "gap_slope_with_log_volume_eV": -1.31, "least_direct_gap_slope_with_log_volume_eV": -1.31, "log_moment_slope_with_log_volume": 0.15, "hydrostatic_bulk_modulus_GPa": 152}, "ground_state": {"method": "r²SCAN+U", "program": "dft", "energy_above_hull_meV_per_atom": 52, "band_gap_eV": 2.04, "band_gap_with_spin_orbit_eV": 1.99, "magnetic_order": "ferrimagnetic"}, "notes_on_the_results": {"notes": ["With 2% less and more volume (steps of 0.02 in ln V), and the shape and atoms relaxed, in the same magnetic order, the pressure changes by +3.18 and −2.91 GPa, which is a bulk modulus of 152 GPa. Each 1% of volume changes a by 0.23% and c by 0.54%.", "The r²SCAN+U gap changes by +27 meV when squeezed and by −26 meV when stretched, so dE/d ln V is −1.31 eV and dE/dP is 8.6 meV per GPa.", "The gap stays direct, so the least direct gap has nearly the same slope.", "The integral of the spin density's size, which is 0.90 μB per atom, changes by −0.28% when squeezed and by +0.30% when stretched, so d ln m/d ln V is 0.15."]}, "run_times": {"this_property": ["r²SCAN+U relaxation in a fixed cell, 5 runs (10 atoms, 7×7×7 k-mesh, spin-polarised): from 17 s (3 steps) to 30 s (5 steps) on 16 vCPUs (AMD EPYC), summing to 2.1 min.", "r²SCAN+U single point with band energies, 3 runs (10 atoms, 7×7×7 k-mesh, spin-polarised): from 10 s (bands at 48 k-points) to 13 s (bands at 55 k-points) on 16 vCPUs (AMD EPYC), summing to 34 s.", "Together these used 43 vCPU-minutes."]}}